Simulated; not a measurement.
{"material": "La(111) on Al-ended Ti₂AlC(0001) (211 MAX structure)", "family": "metal films on conducting carbides and nitrides", "design": {"metal": "La(111)", "substrate": "Ti2AlC(0001):Al"}, "interface": "La(111) on Al-ended Ti₂AlC(0001) (211 MAX structure)", "metal_structure": "fcc", "model": "A clean film on a clean face, at 0 K. It is strained to a common cell with at least six of its atoms to a layer, and never to a smaller one or a multiple of that, even where the two lattices match, so it usually meets the face at many different sites. The work of adhesion is the work to part them, or twice the metal's surface energy if that is less. The contact angle follows from it by the Young–Dupré equation.", "method": "r²SCAN+rVV10 with PAW at 450 eV, in the DFT code. The learned potential PET-MAD searched for the face's reconstruction and the film's placing, and DFT relaxed the lowest that it found, with the ceramic's lower half held and the film's outer layers rigid. There is no dipole correction. Each material's crystal and surface energy, and an insulator's band edges, were calculated once beforehand, and aren't among this design's timed runs.", "check_against_measurements": {"summary": "The work of adhesion was compared with published wetting, mostly read at second hand (Samsonov 1980, Xiao 1996, Nicholas 1998, Frage 2002, and others). Nearly all is of liquid drops, whose works were divided by 0.78, the median ratio of the liquids' measured tensions to the calculated surface energies. Only six pairs on these crystals were scored, too few for a verdict. Changes between Ag, Cu, Co and Ni on TiN were 0.89 J/m² off, against 1.68 for predicting none. The one change of substrate was 2.7 J/m² off, against a single doubtful angle for Co on ZrN, so the least change is supported only for a change of metal. On TiN and TiC, Ag, Cu, Co and Sn came out 0.5 to 1.2 J/m² too high. Pairs that reacted in the laboratory or were disputed were left out, though some are allowed here, such as Co on TiC. The angle was not scored, and the height is unchecked. Those six are all on the rock salt structure. Two that were found later, Cu on Mo₂C and Ag on Ti₂SnC, were missed by 0.1 and 0.2 J/m². The second was calculated to wet fully, so its value is just twice silver's surface energy. The other structures are unchecked, as are films of Sb, Bi and compounds.", "properties": {"work of adhesion": {"bar": "missed, with an error in a change of 1.30 J/m² where at most 0.45 was allowed, on 4 independent changes where 8 were needed", "least_change_taken_as_resolved": "1.5 J/m²"}}}, "warnings": ["This face's ending names its highest atoms, or an ionic crystal's highest cation, which needn't make up its whole outer plane."], "work_of_adhesion_J_per_m2": 1.7, "work_to_part_J_per_m2": 2.38, "work_to_part_before_sides_relax_J_per_m2": 2.75, "work_to_part_by_PET_MAD_J_per_m2": 2.15, "given_back_as_sides_relax_J_per_m2": {"film": 0.09, "ceramic": 0.27}, "contact_angle_degrees": 0, "metal_surface_energy_J_per_m2": 0.85, "ceramic_surface_energy_mean_of_both_faces_J_per_m2": 2.33, "first_layer_above_highest_ceramic_atom_angstrom": 2.54, "first_layer_to_nearest_ceramic_atom": {"La–Al": {"least_angstrom": 3.15, "mean_angstrom": 3.19, "film_atoms": 9, "film_atoms_near_the_least": 9, "near_means_within_angstrom": 0.35}, "La–Ti": {"least_angstrom": 4.7, "mean_angstrom": 4.97, "film_atoms": 9, "film_atoms_near_the_least": 3, "near_means_within_angstrom": 0.35}, "La–C": {"least_angstrom": 5.95, "mean_angstrom": 6.13, "film_atoms": 9, "film_atoms_near_the_least": 9, "near_means_within_angstrom": 0.35}}, "in_the_top_angstrom_of_a_cell_of_the_bare_face": "1 Al", "area_angstrom2": 104.7, "film_principal_strains": [-0.0091, -0.0091], "angle_as_laid_between_film_shortest_in_plane_bond_and_face_shortest_repeat_degrees": 13.9, "k_mesh": [3, 3, 1], "crystals": ["Ti₂AlC is indexed in P63/mmc, with a = 3.049 Å, c = 13.687 Å, as DFT relaxed it. It started from the Materials Project's entry mp-12990, which PET-MAD relaxed first."], "structure_relaxed_by_PET_MAD": {"cell_angstrom": [[-3.049, 10.563, 0.0], [-10.673, 2.641, 0.0], [0.0, 0.0, 34.279]], "elements": ["Al", "Al", "Al", "Al", "Al", "Al", "Al", "Al", "Al", "Al", "Al", "Al", "Al", "Ti", "Ti", "Ti", "Ti", "Ti", "Ti", "Ti", "Ti", "Ti", "Ti", "Ti", "Ti", "Ti", "C", "C", "C", "C", "C", "C", "C", "C", "C", "C", "C", "C", "C", "Ti", "Ti", "Ti", "Ti", "Ti", "Ti", "Ti", "Ti", "Ti", "Ti", "Ti", "Ti", "Ti", "Al", "Al", "Al", "Al", "Al", "Al", "Al", "Al", "Al", "Al", "Al", "Al", "Al", "Ti", "Ti", "Ti", "Ti", "Ti", "Ti", "Ti", "Ti", "Ti", "Ti", "Ti", "Ti", "Ti", "C", "C", "C", "C", "C", "C", "C", "C", "C", "C", "C", "C", "C", "Ti", "Ti", "Ti", "Ti", "Ti", "Ti", "Ti", "Ti", "Ti", "Ti", "Ti", "Ti", "Ti", "La", "La", "La", "La", "La", "La", "La", "La", "La", "La", "La", "La", "La", "La", "La", "La", "La", "La", "La", "La", "La", "La", "La", "La", "La", "La", "La", "La", "La", "La", "La", "La", "La", "La", "La", "La"], "positions_angstrom": [[-4.663, 6.059, 16.946], [-11.19, 8.086, 16.882], [-9.056, 9.946, 16.912], [-2.923, 3.928, 16.877], [-10.14, 5.6, 17.05], [-7.448, 6.142, 16.959], [-1.569, 0.858, 16.919], [-8.823, 3.182, 16.883], [-6.121, 3.684, 16.949], [-3.707, 8.633, 16.994], [-11.716, 10.929, 16.868], [-7.422, 12.111, 17.034], [-6.486, 8.739, 16.904], [-3.014, 7.018, 14.714], [-10.673, 9.675, 14.59], [-7.617, 9.729, 14.581], [-1.497, 4.374, 14.566], [-9.151, 7.083, 14.728], [-6.086, 7.057, 14.658], [-10.67, 4.357, 14.62], [-7.642, 4.408, 14.658], [-4.572, 4.389, 14.649], [-12.243, 12.303, 14.569], [-6.144, 1.742, 14.73], [-3.026, 1.79, 14.616], [-4.616, 9.694, 14.611], [-12.21, 10.546, 13.453], [-9.155, 10.58, 13.463], [-6.105, 10.58, 13.46], [-10.656, 7.914, 13.455], [-7.626, 7.93, 13.503], [-4.564, 7.91, 13.499], [-9.149, 5.296, 13.508], [-6.102, 5.283, 13.498], [-3.045, 5.277, 13.489], [-7.632, 2.637, 13.497], [-4.595, 2.636, 13.505], [-1.512, 2.63, 13.461], [-0.017, -0.011, 13.46], [-4.571, 6.158, 12.352], [-12.203, 8.794, 12.327], [-9.141, 8.8, 12.334], [-3.064, 3.516, 12.328], [-10.652, 6.155, 12.333], [-7.629, 6.17, 12.36], [-1.528, 0.878, 12.31], [-9.146, 3.529, 12.332], [-6.109, 3.515, 12.357], [-3.065, 8.783, 12.329], [-10.676, 11.449, 12.332], [-7.638, 11.464, 12.335], [-6.097, 8.794, 12.331], [-3.049, 7.042, 10.059], [-10.673, 9.683, 10.059], [-7.624, 9.683, 10.059], [-1.525, 4.401, 10.059], [-9.148, 7.042, 10.059], [-6.099, 7.042, 10.059], [-10.673, 4.401, 10.059], [-7.624, 4.401, 10.059], [-4.574, 4.401, 10.059], [-12.198, 12.324, 10.059], [-6.099, 1.761, 10.059], [-3.049, 1.761, 10.059], [-4.574, 9.683, 10.059], [-4.575, 6.161, 7.792], [-12.198, 8.802, 7.792], [-9.149, 8.802, 7.792], [-3.05, 3.52, 7.792], [-10.674, 6.161, 7.792], [-7.624, 6.161, 7.792], [-1.525, 0.88, 7.792], [-9.149, 3.52, 7.792], [-6.1, 3.52, 7.792], [-3.05, 8.802, 7.792], [-10.674, 11.443, 7.792], [-7.624, 11.443, 7.792], [-6.1, 8.802, 7.792], [-12.198, 10.563, 6.618], [-9.149, 10.563, 6.618], [-6.099, 10.563, 6.618], [-10.674, 7.922, 6.618], [-7.624, 7.922, 6.618], [-4.575, 7.922, 6.618], [-9.149, 5.281, 6.618], [-6.099, 5.281, 6.618], [-3.05, 5.281, 6.618], [-7.624, 2.641, 6.618], [-4.575, 2.641, 6.618], [-1.525, 2.641, 6.618], [-3.05, 10.563, 6.618], [-3.05, 7.042, 5.5], [-10.674, 9.683, 5.5], [-7.624, 9.683, 5.5], [-1.525, 4.401, 5.5], [-9.149, 7.042, 5.5], [-6.099, 7.042, 5.5], [-10.674, 4.401, 5.5], [-7.624, 4.401, 5.5], [-4.575, 4.401, 5.5], [-12.198, 12.324, 5.5], [-6.099, 1.761, 5.5], [-3.05, 1.761, 5.5], [-4.575, 9.683, 5.5], [-18.29, 16.938, 19.708], [-15.168, 16.242, 19.562], [-21.938, 17.964, 19.712], [-17.342, 13.05, 19.644], [-13.451, 12.942, 19.536], [-20.566, 14.656, 19.231], [-19.18, 20.6, 19.701], [-16.053, 19.791, 19.226], [-22.796, 21.005, 19.293], [-19.876, 18.356, 22.841], [-16.253, 17.907, 22.603], [-23.654, 19.042, 22.785], [-18.471, 14.801, 22.744], [-15.28, 13.985, 22.592], [-22.094, 15.54, 22.662], [-21.047, 21.595, 22.764], [-17.297, 21.277, 22.686], [-24.312, 22.86, 22.371], [-21.347, 20.032, 25.759], [-17.789, 19.151, 25.759], [-14.232, 18.271, 25.759], [-20.331, 16.51, 25.759], [-16.773, 15.63, 25.759], [-13.215, 14.75, 25.759], [-19.314, 12.989, 25.759], [-15.756, 12.109, 25.759], [-12.199, 11.229, 25.759], [-18.298, 17.097, 28.779], [-14.74, 16.217, 28.779], [-21.855, 17.977, 28.779], [-17.281, 13.576, 28.779], [-13.724, 12.696, 28.779], [-20.839, 14.456, 28.779], [-19.314, 20.618, 28.779], [-15.756, 19.738, 28.779], [-22.872, 21.499, 28.779]]}, "structure_relaxed_by_DFT": {"cell_angstrom": [[-3.049, 10.563, 0.0], [-10.673, 2.641, 0.0], [0.0, 0.0, 34.279]], "elements": ["Al", "Al", "Al", "Al", "Al", "Al", "Al", "Al", "Al", "Al", "Al", "Al", "Al", "Ti", "Ti", "Ti", "Ti", "Ti", "Ti", "Ti", "Ti", "Ti", "Ti", "Ti", "Ti", "Ti", "C", "C", "C", "C", "C", "C", "C", "C", "C", "C", "C", "C", "C", "Ti", "Ti", "Ti", "Ti", "Ti", "Ti", "Ti", "Ti", "Ti", "Ti", "Ti", "Ti", "Ti", "Al", "Al", "Al", "Al", "Al", "Al", "Al", "Al", "Al", "Al", "Al", "Al", "Al", "Ti", "Ti", "Ti", "Ti", "Ti", "Ti", "Ti", "Ti", "Ti", "Ti", "Ti", "Ti", "Ti", "C", "C", "C", "C", "C", "C", "C", "C", "C", "C", "C", "C", "C", "Ti", "Ti", "Ti", "Ti", "Ti", "Ti", "Ti", "Ti", "Ti", "Ti", "Ti", "Ti", "Ti", "La", "La", "La", "La", "La", "La", "La", "La", "La", "La", "La", "La", "La", "La", "La", "La", "La", "La", "La", "La", "La", "La", "La", "La", "La", "La", "La", "La", "La", "La", "La", "La", "La", "La", "La", "La"], "positions_angstrom": [[-4.637, 5.977, 16.967], [-11.131, 8.115, 16.863], [-9.051, 10.065, 16.862], [-2.85, 3.914, 16.893], [-10.041, 5.661, 16.954], [-7.393, 6.202, 16.975], [-1.536, 0.883, 16.935], [-8.896, 3.173, 16.898], [-6.218, 3.705, 16.971], [-3.778, 8.534, 16.95], [-11.772, 10.897, 16.861], [-7.48, 12.251, 16.956], [-6.502, 8.786, 16.891], [-3.01, 7.019, 14.688], [-10.666, 9.686, 14.582], [-7.604, 9.734, 14.581], [-1.481, 4.369, 14.585], [-9.134, 7.086, 14.69], [-6.058, 7.071, 14.669], [-10.67, 4.367, 14.614], [-7.658, 4.423, 14.673], [-4.564, 4.362, 14.672], [-12.244, 12.314, 14.585], [-6.134, 1.748, 14.693], [-3.012, 1.779, 14.611], [-4.6, 9.706, 14.609], [-12.204, 10.553, 13.454], [-9.15, 10.583, 13.454], [-6.092, 10.585, 13.455], [-10.65, 7.922, 13.454], [-7.606, 7.937, 13.506], [-4.552, 7.915, 13.499], [-9.144, 5.304, 13.502], [-6.094, 5.284, 13.528], [-3.039, 5.267, 13.508], [-7.637, 2.648, 13.51], [-4.587, 2.634, 13.502], [-1.504, 2.633, 13.459], [-0.013, -0.004, 13.457], [-4.565, 6.154, 12.37], [-12.201, 8.795, 12.331], [-9.131, 8.803, 12.33], [-3.055, 3.522, 12.336], [-10.645, 6.162, 12.33], [-7.613, 6.173, 12.37], [-1.52, 0.884, 12.306], [-9.141, 3.534, 12.336], [-6.106, 3.525, 12.372], [-3.058, 8.786, 12.329], [-10.674, 11.46, 12.331], [-7.63, 11.468, 12.33], [-6.088, 8.797, 12.333], [-3.049, 7.042, 10.059], [-10.673, 9.683, 10.059], [-7.624, 9.683, 10.059], [-1.525, 4.401, 10.059], [-9.148, 7.042, 10.059], [-6.099, 7.042, 10.059], [-10.673, 4.401, 10.059], [-7.624, 4.401, 10.059], [-4.574, 4.401, 10.059], [-12.198, 12.324, 10.059], [-6.099, 1.761, 10.059], [-3.049, 1.761, 10.059], [-4.574, 9.683, 10.059], [-4.575, 6.161, 7.792], [-12.198, 8.802, 7.792], [-9.149, 8.802, 7.792], [-3.05, 3.52, 7.792], [-10.674, 6.161, 7.792], [-7.624, 6.161, 7.792], [-1.525, 0.88, 7.792], [-9.149, 3.52, 7.792], [-6.1, 3.52, 7.792], [-3.05, 8.802, 7.792], [-10.674, 11.443, 7.792], [-7.624, 11.443, 7.792], [-6.1, 8.802, 7.792], [-12.198, 10.563, 6.618], [-9.149, 10.563, 6.618], [-6.099, 10.563, 6.618], [-10.674, 7.922, 6.618], [-7.624, 7.922, 6.618], [-4.575, 7.922, 6.618], [-9.149, 5.281, 6.618], [-6.099, 5.281, 6.618], [-3.05, 5.281, 6.618], [-7.624, 2.641, 6.618], [-4.575, 2.641, 6.618], [-1.525, 2.641, 6.618], [-3.05, 10.563, 6.618], [-3.05, 7.042, 5.5], [-10.674, 9.683, 5.5], [-7.624, 9.683, 5.5], [-1.525, 4.401, 5.5], [-9.149, 7.042, 5.5], [-6.099, 7.042, 5.5], [-10.674, 4.401, 5.5], [-7.624, 4.401, 5.5], [-4.575, 4.401, 5.5], [-12.198, 12.324, 5.5], [-6.099, 1.761, 5.5], [-3.05, 1.761, 5.5], [-4.575, 9.683, 5.5], [-18.247, 17.005, 19.692], [-14.895, 16.293, 19.556], [-21.926, 17.89, 19.696], [-17.298, 13.31, 19.548], [-13.525, 12.706, 19.554], [-20.693, 14.597, 19.305], [-19.251, 20.613, 19.706], [-15.977, 19.681, 19.299], [-22.71, 21.212, 19.298], [-19.815, 18.435, 22.728], [-16.354, 17.667, 22.699], [-23.401, 19.335, 22.706], [-18.726, 14.895, 22.692], [-15.198, 14.074, 22.616], [-22.246, 15.816, 22.696], [-20.835, 21.966, 22.743], [-17.168, 21.093, 22.72], [-24.361, 22.837, 22.555], [-21.33, 19.961, 25.714], [-17.772, 19.081, 25.714], [-14.215, 18.201, 25.714], [-20.313, 16.44, 25.714], [-16.756, 15.56, 25.714], [-13.198, 14.68, 25.714], [-19.297, 12.919, 25.714], [-15.739, 12.039, 25.714], [-12.182, 11.158, 25.714], [-18.28, 17.027, 28.734], [-14.723, 16.147, 28.734], [-21.838, 17.907, 28.734], [-17.264, 13.506, 28.734], [-13.706, 12.626, 28.734], [-20.822, 14.386, 28.734], [-19.297, 20.548, 28.734], [-15.739, 19.668, 28.734], [-22.854, 21.428, 28.734]]}, "work_of_adhesion_is_capped": "The calculated work to part is larger than the metal's own work of cohesion, so the work of adhesion is the latter. The work to part is the interface's, and a margin of under about 0.1 J/m² doesn't settle which would break first.", "run_times": ["search of a film's placings with PET-MAD (140 atoms): 73 s on 16 vCPUs (AMD EPYC).", "r²SCAN+rVV10 relaxation of a slab, 5 runs (36 to 140 atoms): 47 to 2,021 s each on 16 vCPUs (AMD EPYC, Intel Xeon)."]}